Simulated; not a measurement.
{"formula": "BeSnSb2", "space_group": "I-42d", "property": "surface energy and band edges", "of": {"face": "(1 1 0)", "termination": "Sb, with BeSn at 0.22 Å beneath it as cut"}, "method": {"name": "r²SCAN+rVV10 on a slab, with HSE06 for the band edges that are marked so", "program": "dft", "known_error": "In our tests on ten faces, ionisation energies were on average 0.4 eV off in HSE06 and 0.8 in r²SCAN, and up to 1.1 and 1.7 too low (MgO), and seven faces' affinities 0.3 and 0.4 eV off on average, and up to 0.9 and 1.2; the surface energy is untested."}, "notes": ["The band edges are the crystal's own, and leave out the face's states in the gap.", "The cut breaks 3.8 Be–Sb (2.46 Å) and 3.8 Sn–Sb (2.82 Å) bonds per nm², for the two new faces together.", "The slab is bare and stoichiometric. A learned potential (PET-OMat) chose its cut and starting positions, from which r²SCAN+rVV10 relaxed it, with its middle held. A reconstruction may have been missed.", "The remaining notes are on the crystal's structure and ground state.", "With spin–orbit coupling a gap in r²SCAN+rVV10 is usually too narrow, so it needn't be nearer the real one than the gap without."], "caution": "Some of these results are doubtful; see the notes after them.", "values": {"surface_energy_J_per_m2": 0.81, "ionisation_energy_eV": 4.67, "electron_affinity_eV": 4.44, "ionisation_energy_hse06_eV": 4.79, "electron_affinity_hse06_eV": 4.24, "gap_at_face_eV": 0.09, "empty_surface_states_below_conduction_bottom_eV": 0.14, "tensile_surface_stress_averaged_over_directions_N_per_m": 0.4, "outer_atoms_move_out_from_slab_middle_A": {"Sb": 0.11}}, "structure": {"cell": {"a": 6.054, "c": 12.141}, "sites": [["Be", "4a", 0, 0, 0], ["Sn", "4b", 0, 0, 0.5], ["Sb", "8d", 0.1978, 0.25, 0.125]], "relaxed_in": "r²SCAN+rVV10", "starting_structure": "a calculated one, made by putting other elements into a structure from the Materials Project or the Crystallography Open Database and relaxing it with the learned potential PET-OMat", "slab": {"atoms": 40, "thickness_A": 21.4, "surface_cell": {"a": 7.43, "b": 7.43, "gamma": 109.6}}}, "ground_state": {"method": "r²SCAN+rVV10", "program": "dft", "energy_above_hull_meV_per_atom": 0, "magnetic_order": "none"}, "notes_on_the_results": {"notes": ["The values leave out spin–orbit coupling, which takes the crystal's gap from 0.23 to 0.00 eV, and can move both band edges. If it inverts the bands, the real face may have states that cross the gap.", "The remaining notes are on the crystal's structure and ground state.", "In r²SCAN+rVV10, a gap as narrow as this crystal's is often half the real one, or less."]}, "run_times": {"this_property": ["The learned potential PET-OMat, first guess at the structure, which DFT may not use (8 atoms): 11 s on 4 vCPUs (AMD EPYC).", "The learned potential PET-OMat, screening and relaxations of candidate slabs, 4 runs (at most 128 atoms): from 49 s (1 face) to 3.6 min (13 faces) on 16 vCPUs, summing to 6.6 min.", "r²SCAN+rVV10 single point, 32 runs: from 15 s (16 atoms, 90 k-points) to 3.6 min (64 atoms, 40 k-points, cell with vacuum) on 16 vCPUs, summing to 37 min.", "r²SCAN+rVV10 single point, 4 runs: from 9 s (8 atoms, 128 k-points) to 38 s (16 atoms, 105 k-points) on 4 vCPUs (AMD EPYC), summing to 93 s.", "r²SCAN+rVV10 relaxation in a fixed cell, 13 runs (cell with vacuum): from 23 s (24 atoms, 9 k-points, 4 steps) to 3.6 min (64 atoms, 20 k-points, 5 steps) on 16 vCPUs, summing to 23 min.", "r²SCAN+rVV10 single point with band energies, 5 runs (cell with vacuum): from 61 s (40 atoms, 16 k-points, bands at 20 k-points) to 3.0 min (64 atoms, 15 k-points, bands at 14 k-points) on 16 vCPUs (AMD EPYC), summing to 10 min.", "r²SCAN+rVV10 single point with band energies (8 atoms, 75 k-points, bands at 1 k-point): 5 s on 4 vCPUs (AMD EPYC).", "HSE06 single point with band energies, 2 runs (8 atoms, 75 k-points): 20 s (bands at 2 k-points) and 21 s (bands at 3 k-points) on 16 vCPUs (AMD EPYC).", "HSE06 single point, 4 runs (cell with vacuum): from 5.3 min (24 atoms, 9 k-points) to 55 min (48 atoms, 6 k-points) on 16 vCPUs (AMD EPYC), summing to 2.4 h.", "HSE06 single point, 2 runs (48 atoms, 6 k-points, cell with vacuum): 36 to 37 min each on 32 vCPUs (AMD EPYC).", "Together these used 98 vCPU-hours.", "These runs were for 8 cuts of its faces together."]}}